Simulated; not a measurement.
{"material": "amorphous Ge₂₂Se₄₀Te₃₈", "family": "selector and phase-change alloys", "design": {"base": "Ge", "second": "Te", "second_percent": 38, "third": "Se", "third_percent": 40, "fourth": null, "fourth_percent": 0}, "nominal_atomic_percent": {"Ge": 22.0, "Se": 40.0, "Te": 38.0}, "method": "A learned potential (a NEP) cooled 6 melts of about 100 atoms (starting temperature 1200 K) at 0.7 K/ps, under 0.3 GPa, and another, PET-MAD, annealed them. r²SCAN+rVV10 then relaxed each glass's atoms and volume at 0 K. The melts were cooled under a load, which was chosen to bring six trial glasses near their measured densities. So fast a quench leaves more disorder than a real glass has, and the composition may really crystallise or unmix. VASP then calculated the cells in r²SCAN+rVV10 at one k-point, without spin. A cell counts as relaxed if no force is over 0.15 eV/Å. A learned potential proposes how the ions follow a strain or a field, and directions in which it slides are pinned. That can leave one cell's modulus a fifth too high. The moduli are Voigt's averages, an upper bound. Neighbours are counted within 0.4 Å of the sum of their covalent radii but not across four-membered rings, and their means are over the atoms. The mean bond length averages each kind of bond's median. The formation energy is from the elements' crystals and molecules, whose runs had their own cutoff and k-meshes, with no correction. The electrons' responses are plain r²SCAN's. The spectrum is of independent electrons on a finer mesh, with the empty bands raised by HSE06's shift. Tauc's line is fitted where α is 100,000 to 400,000 per cm. The index is at 1550 nm, from that spectrum alone. The index leaves out the defects' absorption, below the Tauc gap or under 0.25 eV in r²SCAN. A nearly gapless cell's index can be a fifth from the others'.", "check_against_measurements": {"summary": "Against measurements on chalcogenide films and glasses, this method's mean error, and its root-mean-square error in a change, were: density 3% low and 4% (32 cases, and 1 with no value); Young's modulus 14% low and 20% (32 cases); index 7% high and 11% (18 cases); dielectric constant κ 4% high and 24% (8 cases, and 2 with no value); Tauc gap 22% low and 29% (27 cases). Over amorphous materials of all sorts, they were 1% high and 2% for 50 bond lengths, and 1% high and 13% for 53 coordination numbers. Between like materials the Tauc gap did no better than predicting no change. There were too few cases to judge dielectric constant κ. No formation energy or thermal conductivity was compared.", "properties": {"density": {"bar": "met", "least_change_taken_as_resolved": "10%"}, "Young's modulus": {"bar": "missed, with an error in a change of 20%, against a bar of 13% and 44% for predicting no change", "least_change_taken_as_resolved": "22%"}, "refractive index": {"bar": "missed, with an error in a change of 11%, against a bar of 3.5% and 22% for predicting no change", "least_change_taken_as_resolved": "13%"}, "mean bond length": {"bar": "missed, with an error in a change of 2.7% among films, against a bar of 2% and 22% for predicting no change", "least_change_taken_as_resolved": "4%"}, "mean coordination number": {"bar": "missed, with an error in a change of 13% (15% among films), against a bar of 10% and 69% for predicting no change", "least_change_taken_as_resolved": "17%"}}, "failed": {"Tauc gap, between like materials": "an error in a change of 29%, against a bar of 9% and 24% for predicting no change"}}, "remarks": ["Tauc's line is fitted to the cells' mean r²SCAN spectrum of independent electrons, raised by that much, where α is 100,000 to 400,000 cm⁻¹."], "density_g_per_cm3": {"mean": 4.785, "standard_error": 0.031, "cells": 6}, "youngs_modulus_gpa": {"mean": 16.493, "standard_error": 0.659, "cells": 6}, "refractive_index": {"mean": 3.076, "standard_error": 0.047, "cells": 4}, "static_dielectric_constant": {"mean": 13.469, "standard_error": 0.372, "cells": 3}, "tauc_gap_ev": {"mean": 1.057, "standard_error": 0.089, "cells": 4}, "mean_coordination": {"mean": 2.477, "standard_error": 0.011, "cells": 6}, "mean_bond_length_angstrom": {"mean": 2.518, "standard_error": 0.004, "cells": 6}, "formation_energy_ev_per_atom": {"mean": -0.073, "standard_error": 0.003, "cells": 6}, "reuss_lower_bound_on_youngs_modulus_gpa": 14.237, "neighbours": {"Ge": {"Ge": {"number": 0.045, "median_distance_angstrom": 2.534}, "Se": {"number": 3.114, "median_distance_angstrom": 2.387}, "Te": {"number": 0.811, "median_distance_angstrom": 2.613}}, "Se": {"Ge": {"number": 1.712, "median_distance_angstrom": 2.387}, "Te": {"number": 0.292, "median_distance_angstrom": 2.573}}, "Te": {"Ge": {"number": 0.469, "median_distance_angstrom": 2.613}, "Se": {"number": 0.307, "median_distance_angstrom": 2.573}, "Te": {"number": 1.325, "median_distance_angstrom": 2.784}}}, "spectrum": {"note": "Near and below the gap it includes the defect states that so fast a quench leaves.", "photon_energy_ev": [0.1, 0.6, 1.1, 1.6, 2.1, 2.6, 3.1, 3.6, 4.1], "epsilon_2": [0.0, 0.0, 0.307, 2.892, 6.314, 8.539, 9.319, 8.521, 7.235]}, "notes_on_the_results": {"remarks": ["Cell 2 gave no response to a field. The electrons didn't reach self-consistency.", "HSE06's highest filled and lowest empty levels at Γ, which may be a defect's, lie 1.20, 1.36, 1.06, 1.29 eV apart in the cells. It puts the six levels on each side of the gap 0.45 eV further apart, on average, than r²SCAN does.", "The cells' own indices are 3.077, 2.986, 3.204, 3.032, and those cells' mean density is 4.755 g/cm³."]}, "run_times": ["melt and quench on a learned NEP in LAMMPS, and an anneal on PET-MAD-S 1.6, 6 runs (100 atoms): 966 to 1,017 s each on 4 vCPUs (AMD EPYC).", "r²SCAN+rVV10 relaxation in VASP, 6 runs (100 atoms): 871 to 1,940 s each on 16 vCPUs (AMD EPYC, Intel Xeon).", "r²SCAN response to a field in VASP, 3 runs (100 atoms): 2,107 to 3,896 s each on 16 vCPUs (AMD EPYC).", "r²SCAN+rVV10 force constants in VASP, 3 runs (100 atoms): 523 to 1,070 s each on 16 vCPUs (AMD EPYC).", "r²SCAN+rVV10 elastic constants in VASP, 6 runs (100 atoms): 770 to 1,974 s each on 16 vCPUs (AMD EPYC, Intel Xeon).", "HSE06 levels in VASP, 4 runs (100 atoms): 160 to 457 s each on 16 vCPUs (AMD EPYC, Intel Xeon).", "r²SCAN optical spectrum in VASP, 4 runs (100 atoms): 607 to 974 s each on 16 vCPUs (AMD EPYC, Intel Xeon).", "r²SCAN response to a field in VASP, with no result: 5,461 s on 16 vCPUs (AMD EPYC)."]}